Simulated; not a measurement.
{"fragment": "HI", "formula": "HI", "covered_by": "I*, 5 in the cell, or 4.9 a nm²", "face": "RhAl(110)", "about": "Part of a network of reactions for the thermal atomic layer deposition of RhAl on itself. The slab was cut from the crystal at rev-vdW-DF2's lattice (a = 2.990 Å), and is 6.4 Å thick, with its lowest 50% of atoms held and Al and Rh outermost. In rev-vdW-DF2 it had the lowest surface energy of 8 endings of 5 low-index faces that aren't polar, each in its smallest cell, at chemical potentials midway between those of the film's equilibria with its two neighbouring solids. In rev-vdW-DF2's tests of this slab with Cl, CO and an adatom, a finer k-mesh than the energies' moved an energy of adsorption by up to 0.04 eV (2.3%), a wider cell (where the site was the same) by 0.009 eV (0.5%), and more held layers by 0.06 eV (3.7%), where the percentages are of those energies' mean size.", "method": "Plane-wave PAW DFT in our DFT code. rev-vdW-DF2 made the structures and vibrations, from starts that learned potentials proposed, and r²SCAN+rVV10, optB88-vdW and RPBE are single points on those structures. optB88-vdW is close kin to rev-vdW-DF2, so their agreement shows little. RPBE has no dispersion, so it binds large fragments too weakly, to the slab and to each other. A star marks what is adsorbed. Energies are electronic, with no zero-point energy unless they say so. PET-MAD ran with D3 dispersion. The slab is Al32Rh32, with its lowest 32 atoms held, in a cell of 1.01 nm² by 25 Å, with a dipole correction. Its k-mesh is 2×2 shifted for structures and 3×3 for energies, which are extrapolated from a Gaussian smearing of 0.2 eV. Each energy had a search for lower electronic states. rev-vdW-DF2's also tested for a magnet, and the other methods have spin only where it found one. In a bond or a structure the slab's atoms are marked (s) and the layer's (l), and z is from the slab's highest atom under the layer alone. Atoms count as bonded within 1.22 times the sum of their covalent radii plus 0.1 Å, and hollows of different stacking aren't told apart. Wavenumbers are with the slab held still, so by the reduced mass the stretch of a bond to one of its atoms is too low, by up to about half where that atom is much the lighter. The layer is held still too, so the stretch of a heavy atom's bond to one of its light atoms can be several times too low. The layer's copies are spectators, and whatever the equation names is added to them. Every structure has that same count, which stay whole on the slab but are arranged anew, and its energy is taken against the layer alone, as its own search arranged it, which needn't be the lowest way. What is added can squeeze the spectators into the rest of a small cell, which can cost more than on a wide face at this coverage. Only a metal atom that is added, bare or in a complex, may bond to spectators, and not if one of its ligands is their like. Any other bond to one counts as another species, and so as another step. Whether such a layer would form, or last at a process's temperature, isn't tested here.", "the_layer_alone_in_rev-vdW-DF2": {"copies_by_their_bonds": {"I to 1 Al and 2 Rh": 3, "I to 1 Al and 1 Rh": 2}}, "known_errors": ["Against 9 binding energies of H, O and small molecules on Ru, Rh and Ir, derived from measurements, the mean absolute error was 0.33 eV (29% of the mean size) in rev-vdW-DF2, 0.49 (43%) in r²SCAN+rVV10, 0.33 (29%) in optB88-vdW and 0.29 (25%) in RPBE. In rev-vdW-DF2, all of them were too strong. RPBE's error is mostly that of NH₃ and two alkanes, which it binds too weakly or not at all. In rev-vdW-DF2, 7 differences between them of over 0.2 eV (0.61 on average) were 25% off, and 100% had the right sign. So rev-vdW-DF2 missed our pass mark (0.2 eV and 25%, with differences under 50% off and 85% right in sign). Trends between faces are barely tested. No measured case had a halogen, a precursor or a large ligand, or was on Mo or a compound.", "That check is of clean faces. Among spectators only two values were checked, water's binding among O on Ru and CO's barrier to burning among O on Rh (with 0.44 of a layer, against the measured 0.5), and the mean absolute error was 0.18 eV (20% of the mean size) in rev-vdW-DF2, 0.33 (37%) in r²SCAN+rVV10, 0.18 (21%) in optB88-vdW and 0.27 (30%) in RPBE. These are too few for a pass.", "A lower arrangement may exist. A fragment that is no step's reactant has seldom had such a start.", "Of 161 random states and tops on covered faces, a search twice as long from another seed found one lower by over 0.1 eV for 29 (18%), by 1.12 eV at most, and only a higher one for 25. It found one for 1 of the 2 that had none.", "In 14 random cases with no spin in the narrower cells, VASP's r²SCAN+rVV10 gave the saddles' heights over their two ends within 0.008 eV of this program's on average (1.0% of their mean size), and 0.04 eV at worst."], "search": "The learned potential PET-MAD relaxed 72 starts, and then 32 changes to the lowest. Some were set aside, as it bonded to a spectator (18 starts); it broke up (15 starts). Another learned potential relaxed the lowest again. DFT relaxed 5 of the proposed structures.", "reaction": "HI(g) → HI*", "its_energy_eV": {"covered": {"rev-vdW-DF2": -0.3, "r²SCAN+rVV10": -0.35, "optB88-vdW": -0.36, "RPBE": 0.19, "range": "0.55 eV, 183% of their mean size (0.06 eV without RPBE)", "signs": "differ, but only by RPBE's"}, "clean": {"rev-vdW-DF2": -0.65, "r²SCAN+rVV10": -0.76, "optB88-vdW": -0.64, "RPBE": -0.14}}, "rise_from_the_clean_face_eV": {"rev-vdW-DF2": 0.35, "r²SCAN+rVV10": 0.41, "optB88-vdW": 0.27, "RPBE": 0.33, "range": "0.14 eV, 41% of their mean size (0.14 eV without RPBE)", "signs": "agree"}, "in_rev-vdW-DF2": {"bonded": "it lies clear of the slab", "bonded_on_the_clean_face": "I to 1 Rh", "bonds_to_the_slab_Å": "none, and the nearest contact is 2.90 Å", "own_bonds_Å": {"I1–H2": 1.65}, "bader_charge_e": -0.04, "bader_charges_e": {"I1": 0.02, "H2": -0.06}, "work_function_eV": {"the_layer_alone": 4.95, "with_it": 4.98}, "wavenumbers_cm-1": "27 28 30 199 261 1994", "to_the_nearest_spectators_Å": ["I1–I(l) 4.11", "I1–I(l) 4.12", "I1–I(l) 4.12"], "structure_Å": "I1 0.00 0.00 4.19; H2 -0.33 0.22 2.59; I(l) 2.92 -2.06 2.16; I(l) 0.27 3.58 2.18; I(l) -3.29 -1.45 2.18"}, "notes": ["HI* is bound differently on the clean face (I to 1 Rh), so the two faces' values are of unlike states."], "doubts": ["Some of these results are doubtful; see the notes after them."], "notes_on_the_results": {"doubts": ["In rev-vdW-DF2 3 of 5 starts of HI* didn't stay as they were. The lowest of those bonded to a spectator, or changed or pushed off one, 0.28 eV below the given state, which may be short-lived.", "In rev-vdW-DF2 1 of 5 starts of HI* on the clean face didn't stay as they were. The lowest of those became H* + I*, 1.77 eV below the given state, which may be short-lived."]}, "run_times": ["a search for a fragment's layers with the learned potential PET-MAD (74 atoms): 1,069 s on 16 vCPUs (AMD EPYC).", "anneals by molecular dynamics, and relaxations with a learned potential, and not DFT (69 atoms): 113 s on one shared H100.", "relaxations with a learned potential, and not DFT, 2 runs (69 to 71 atoms): 1 s each on one shared H100.", "rev-vdW-DF2 relaxation of a slab in our DFT code, 9 runs (69 to 71 atoms): 44 to 223 s each on 16 vCPUs (AMD EPYC, Intel Xeon).", "rev-vdW-DF2 single point on a slab in our DFT code, with a search for lower electronic states, 4 runs (69 to 71 atoms): 31 to 518 s each on 16 vCPUs (AMD EPYC, Intel Xeon).", "a search for a fragment's poses with the learned potential PET-MAD (66 atoms): 159 s on 16 vCPUs (Intel Xeon).", "a search for a fragment's poses among spectators with the learned potential PET-MAD (71 atoms): 151 s on 16 vCPUs (AMD EPYC).", "r²SCAN+rVV10 single point on a slab in our DFT code, with a search for lower electronic states, 2 runs (69 to 71 atoms): 226 to 318 s each on 16 vCPUs (Intel Xeon).", "optB88-vdW single point on a slab in our DFT code, with a search for lower electronic states, 2 runs (69 to 71 atoms): 37 to 51 s each on 16 vCPUs (AMD EPYC, Intel Xeon).", "RPBE single point on a slab in our DFT code, with a search for lower electronic states, 2 runs (69 to 71 atoms): 40 to 71 s each on 16 vCPUs (Intel Xeon).", "rev-vdW-DF2 force constants of an adsorbate by finite differences in our DFT code (71 atoms): 140 s on 16 vCPUs (AMD EPYC)."]}